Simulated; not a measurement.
{"formula": "Mn2(SO4)3", "space_group": "P2_1/c", "property": "band gap", "method": {"name": "HSE06, without phonons or spin–orbit coupling", "program": "dft", "known_error": "In our tests on 44 magnetic insulators of 3d metals, HSE06 missed the measured gap, mostly an edge of absorption, by 0.7 eV on average, and was usually too wide."}, "notes": ["The least direct gap is taken within one spin.", "Excitations within a partly filled d shell can absorb light far below this gap.", "Coordinates of k are in the reciprocal axes of the conventional cell.", "The remaining notes are on the crystal's structure and ground state.", "r²SCAN+U can choose the wrong magnetic order, or give one to a crystal that really has none."], "caution": "The crystal's structure or ground state is in some doubt; see the notes after the results.", "structure": {"cell": {"a": 8.485, "b": 8.523, "c": 14.023, "beta": 125.84}, "sites": [["Mn", "4e", 0.1282, 0.0297, 0.3834], ["Mn", "4e", 0.3682, 0.0324, 0.117], ["S", "4e", 0.0608, 0.7439, 0.5084], ["S", "4e", 0.2357, 0.1247, 0.8473], ["S", "4e", 0.4815, 0.6225, 0.8598], ["O", "4e", 0.0281, 0.6412, 0.9179], ["O", "4e", 0.0518, 0.0323, 0.784], ["O", "4e", 0.0731, 0.6798, 0.1054], ["O", "4e", 0.098, 0.1325, 0.0548], ["O", "4e", 0.1921, 0.2042, 0.3252], ["O", "4e", 0.2513, 0.6673, 0.5527], ["O", "4e", 0.3129, 0.0766, 0.5495], ["O", "4e", 0.3408, 0.0946, 0.9742], ["O", "4e", 0.3552, 0.0828, 0.8085], ["O", "4e", 0.3667, 0.6252, 0.906], ["O", "4e", 0.3951, 0.5078, 0.7624], ["O", "4e", 0.4847, 0.723, 0.3112]], "relaxed_in": "r²SCAN+U (U = 1.7 eV on Mn)", "starting_structure": "a calculated one from the Materials Project"}, "values": {"band_gap_eV": 2.77, "gap_type": "indirect, but nearly direct", "valence_top_at": "Γ", "conduction_bottom_at": "zone-boundary point k = (0.5, 0, 0)", "least_direct_gap_eV": 2.79, "least_direct_gap_at": "Γ", "sizes_of_the_largest_moments_within_atomic_spheres_μB": {"Mn": 3.36}}, "ground_state": {"method": "r²SCAN+U", "program": "dft", "energy_above_hull_meV_per_atom": 0, "band_gap_eV": 1.23, "magnetic_order": "ferromagnetic", "kind_of_order_is_decided_in_this_method": false}, "notes_on_the_results": {"notes": ["Both edges belong to the majority spin.", "The remaining notes are on the crystal's structure and ground state.", "The magnetic order is undecided, since the lowest states are too close to rank with confidence.", "The gap depends on the order: in r²SCAN+U and on the same k-points, another state, with opposed spins and no net moment, has a gap that is 0.20 eV wider."]}, "run_times": {"this_property": ["HSE06 single point with band energies (68 atoms, 8 k-points, bands at 5 k-points, spin-polarised): 80 s on 32 vCPUs (AMD EPYC)."]}}